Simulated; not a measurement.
{"material": "amorphous Si₇₄Ba₂₆ oxide", "nominal_atomic_percent": {"Ba": 9.49, "O": 63.5, "Si": 27.01}, "how_its_cells_were_made": "The learned potential PET-MAD-S 1.6 cooled 6 melts of about 100 atoms (starting temperature 3900 to 4400 K) at 85 to 96 K/ps, with its pressure corrected to DFT's, to 45% of their starting temperature, and then to 300 K in a few ps. VASP, in r²SCAN+rVV10 without spin, then relaxed each glass's atoms and volume at 0 K. Springs kept the hot anions from pairing. So fast a quench leaves more disorder than a real glass has, and the composition may really crystallise or unmix.", "cells": 6, "density": {"method": "The volume that VASP's r²SCAN+rVV10 gave after the learned potential's quench.", "known_error": "It was 4% from the measured density (root mean square) in 45 oxide glasses and dense films.", "g_per_cm3": 3.31}, "thermal_conductivity": {"method": "Calculated by the harmonic theory of Allen and Feldman, in r²SCAN+rVV10 without spin, by our plane-wave PAW DFT code. That relaxed each cell's atoms again at its volume, to 0.003 eV/Å, and found its force constants by perturbation theory, at 500 eV and Γ. They were interpolated to 4×4×4 wavevectors, with the long-ranged forces of the Born charges. A mode's diffusivity sums its couplings to the others by the heat flux, and we gave that sum's delta function a Gaussian's standard deviation of 1.3 to 1.4 meV, which is four spacings of the lower half of the modes. The modes have Bose–Einstein statistics, and the structure is frozen at every temperature. Anharmonicity, the long free paths of sound waves, any electrons' heat and a film's interfaces are left out.", "known_error": "It usually reads low, and it failed its check on films. For about 55 bulk oxide glasses at room temperature, it gave a median 0.8 of the measured value, and 0.65 to 1.1 for eight in ten. About a quarter of those were measured as diffusivities, which we multiplied by our own heat capacities. For 19 oxide and nitride films the median was 0.8 too, but that range was 0.5 to 1.6, and it predicted the changes between one laboratory's films no better than assuming none. In–Zn and In–Ga–Zn oxides read 0.45 to 0.75, and no oxide of Hf or Zr could be checked. Other temperatures are nearly unchecked, and the cold values can be much lower still, as Si₃N₄'s was at 100 K.", "numerical_tests": "In tests on three to fourteen oxide cells each, other k-points, a higher cutoff or HSE06 moved the value at 300 K by under 2%. Twice the atoms moved Al₂O₃'s by 2%, and SiO₂'s by −1 ± 8%. VASP's force constants, with our own sum, agreed within 3% in two cells.", "cautions": ["Some of these results are doubtful; see the notes after them."], "at_300_k_w_per_m_k": 0.63, "its_standard_error_over_the_cells": 0.02, "by_cell_at_300_k_w_per_m_k": {"1": 0.611, "2": 0.567, "3": 0.67, "4": 0.597, "5": 0.675, "6": 0.659}, "thermal_diffusivity_at_300_k_mm2_per_s": 0.365, "by_temperature_w_per_m_k": {"100 K": 0.338, "150 K": 0.449, "200 K": 0.527, "250 K": 0.585, "300 K": 0.63, "400 K": 0.692, "500 K": 0.732, "600 K": 0.758}, "notes_on_the_results": {"cautions": ["In cell 4, some interpolated modes away from Γ are imaginary, and are left out."]}}, "minimum_thermal_conductivity": {"method": "Cahill and Pohl's formula, for comparison, with the speeds of sound from Voigt's averages of VASP's r²SCAN+rVV10 elastic constants. For those a learned potential proposed how the ions follow a strain.", "known_error": "For about 75 oxides and nitrides, the value at 300 K was a median 1.0 times the measured one, and 0.7 to 1.6 for eight in ten. Such cells' Young's moduli average about a fifth under the measured ones, so the speeds are probably a tenth low.", "longitudinal_and_transverse_speeds_km_per_s": [4.67, 2.64], "at_300_k_w_per_m_k": 0.82, "at_high_temperature_w_per_m_k": 0.89}, "thermodynamics": {"method": "Our harmonic sums over the same r²SCAN+rVV10 modes of our DFT code, at constant volume.", "known_error": "They weren't checked against measurements. They leave out anharmonicity, expansion, the glass transition and the configurational entropy.", "heat_capacity_j_per_g_k": {"100 K": 0.227, "150 K": 0.325, "200 K": 0.404, "250 K": 0.469, "300 K": 0.523, "400 K": 0.604, "500 K": 0.659, "600 K": 0.696}, "vibrational_entropy_at_300_k_j_per_k_and_mole_of_atoms": 18.0, "zero_point_energy_mev_per_atom": 91.9}, "vibrations": {"method": "Our sums over the same harmonic r²SCAN+rVV10 modes and Allen–Feldman diffusivities of our DFT code, with the cells pooled. A participation ratio is 1 where all atoms share a mode's energy equally.", "known_error": "They weren't checked against measurements. In four cells of various glasses, VASP's wavenumbers agreed within about 5 cm⁻¹ (root mean square). So small a cell describes the lowest band poorly, and overstates a localised mode's participation ratio.", "columns": ["per cent of the modes", "their mean diffusivity in mm²/s", "per cent of the conductivity at 300 K", "their mean participation ratio at Γ", "per cent of the infrared intensity at Γ, by the Born charges of every cell"], "by_wavenumber_per_cm": {"0 to 100": [11.6, 0.537, 26.3, 0.19, 1.0], "100 to 200": [14.2, 0.434, 25.2, 0.4, 2.9], "200 to 300": [11.5, 0.353, 15.3, 0.41, 1.8], "300 to 400": [11.9, 0.328, 13.1, 0.43, 4.5], "400 to 500": [12.0, 0.308, 10.8, 0.44, 11.4], "500 to 600": [4.6, 0.195, 2.2, 0.35, 2.5], "600 to 700": [4.6, 0.23, 2.1, 0.31, 2.7], "700 to 800": [6.3, 0.208, 2.1, 0.25, 5.1], "800 to 900": [2.9, 0.081, 0.3, 0.14, 4.8], "900 to 1000": [5.1, 0.088, 0.4, 0.12, 21.3], "1000 to 1100": [9.8, 0.208, 1.4, 0.23, 31.7], "1100 to 1200": [5.0, 0.229, 0.6, 0.16, 9.1], "1200 to 1300": [0.5, 0.138, 0.0, 0.03, 1.2]}}, "dielectric_response": {"method": "Perturbation theory in r²SCAN+rVV10 by our DFT code, on a shifted 2×2×2 mesh, with the ions' part from the harmonic modes at Γ. One soft mode can dominate that part in a cell, so these are medians over every cell.", "known_error": "These weren't themselves checked against measurements. In 356 oxide cells both constants were a median 2% above those of a method in VASP, whose static constant erred by about 25% against measured oxides. That one was 1.6 to 1.8 times too high for five of nine films with much La or Zr, and only 0.4 to 0.6 of the four highest measured constants, those of Nb₂O₅, SrTa₂O₆, LaLuO₃ and a bismuth borate.", "electronic_dielectric_constant": 2.5, "static_dielectric_constant": 7.16, "mean_born_charges_e": {"Ba": 2.59, "O": -1.73, "Si": 3.16}}, "run_times": ["r²SCAN+rVV10 relaxation, perturbation theory with a field and Allen–Feldman sums in our DFT code, 6 runs (99 to 101 atoms): 414 to 510 s each on 16 vCPUs (AMD EPYC)."]}